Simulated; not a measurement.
{"formula": "Rb4LiPa3S8", "space_group": "R-3m", "property": "Bader charges", "method": {"name": "r²SCAN+rVV10, with Bader's analysis of the density", "program": "our DFT code", "known_error": "In our tests on over 100 crystals, our DFT code's and VASP's mean charges of an element differed by 0.01 e in the median, and by about 0.3 e at most, in perchlorates, where our DFT code's match a calculation with all the electrons."}, "notes": ["A Bader charge is not an oxidation state: in a salt it's usually smaller, and in an alloy it also counts how the atoms share the space.", "Our own script averages the atoms' charges, and gives any maximum of the density on a bond between two like atoms of a non-metal or metalloid to those atoms.", "Electrons between the atoms, as in an electride, count as an atom's unless the density has a maximum there.", "The values leave out spin–orbit coupling.", "The remaining notes are on the crystal's structure and ground state.", "Few compounds of Pa have been made, so a missing competing phase is likelier than usual.", "A partly filled 5f shell has several states in r²SCAN, and a calculation can end in one that is up to 0.1 eV per atom above the lowest, with another gap and another ranking of the magnetic orders.", "r²SCAN puts the filled 5f levels of protactinium too high and the empty ones too low, which can close a gap, and then makes its magnetic order unreliable.", "r²SCAN+rVV10 can give a metal moments that are too large, or that the real one lacks, and can choose the wrong order."], "caution": "The crystal's structure or ground state is in some doubt; see the notes after the results.", "values": {"mean_charges_e": {"Rb": 0.79, "Li": 0.92, "Pa": 2.15, "S": -1.32}, "mean_basin_volumes_Å3": {"Rb": 27.3, "Li": 4.3, "Pa": 20.7, "S": 32.6}}, "structure": {"cell": {"a": 8.117, "c": 22.948}, "sites": [["Rb", "3a", 0, 0, 0], ["Rb", "9e", 0.5, 0, 0], ["Li", "3b", 0, 0, 0.5], ["Pa", "9d", 0.5, 0, 0.5], ["S", "6c", 0, 0, 0.2323], ["S", "18h", 0.1624, 0.8376, 0.1017]], "relaxed_in": "r²SCAN+rVV10", "starting_structure": "a calculated one from the Alexandria database"}, "ground_state": {"method": "r²SCAN+rVV10", "program": "our DFT code", "energy_above_hull_meV_per_atom": 46, "magnetic_order": "ferromagnetic", "kind_of_order_is_decided_in_this_method": false}, "notes_on_the_results": {"notes": ["The remaining notes are on the crystal's structure and ground state.", "The ground state's moments on protactinium are the spins alone, without the orbital moments that spin–orbit coupling brings. The real moments on protactinium, and their order, may be quite different, or they may vanish.", "The magnetic order is undecided, since the lowest states are too close to rank with confidence.", "Spin–orbit coupling takes the ground state's density of states at the Fermi level from 0.39 to 0.69 per eV per atom. So large a change may come from a sharp peak, and is then unreliable."]}, "run_times": {"this_property": ["Our DFT code, r²SCAN+rVV10 single point with Bader charges (16 atoms, 8×8×8 k-mesh, spin-polarised): 2.9 min on 16 vCPUs (Intel Xeon)."]}}